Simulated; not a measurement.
{"formula": "Ru2Si3", "space_group": "P-4c2", "property": "dielectric response", "method": {"name": "r²SCAN perturbation theory, at 0 K", "program": "dft", "known_error": "In our tests against measurements, in r²SCAN, electronic permittivities over 5, in transition metals' compounds, were typically 16% too high (12 crystals), and static ones over 40 were from 6 to 130% too high, the largest worst (8, mostly measured at room temperature)."}, "notes": ["In our tests on crystals that have gaps under 1.5 eV and no Pb or Bi, the electronic permittivity was up to 40% off.", "The indices and the reflectance, at normal incidence, hold well below the gap and above the vibrations, and the polarisability is by Clausius and Mossotti's relation. A single permittivity is a mean over directions, and the single index and the reflectance follow from the mean electronic permittivity. The principal indices are listed lowest first, and the birefringence is their spread.", "Tensors have x along a and y in the plane of a and b, and a Born tensor is that of the atom at its site's listed position, with a row for each direction of the field. An element's sites are numbered in the structure's order.", "The listed frequencies are harmonic, at Γ and transverse, with each degenerate set given once. Stability away from Γ wasn't calculated.", "The static permittivity is for a cell that keeps its shape, so it leaves out any part from a piezoelectric strain.", "The remaining notes are on the crystal's structure and ground state.", "A real form can lie above another if it is made at high pressure or temperature. DFT can also misrank two forms, as r²SCAN puts rutile above anatase, and hcp Co above bcc.", "In an intermetallic compound, boride, carbide or silicide of a transition metal, the gap in r²SCAN can be too wide as well as too narrow."], "caution": "Some of these results are doubtful; see the notes after them.", "structure": {"cell": {"a": 5.568, "c": 8.861}, "sites": [["Ru", "2a", 0, 0, 0.25], ["Ru", "2d", 0.5, 0.5, 0], ["Ru", "4i", 0, 0.5, 0.1275], ["Si", "4e", 0.3286, 0.3286, 0.25], ["Si", "8j", 0.1443, 0.2963, 0.907]], "relaxed_in": "r²SCAN", "starting_structure": "a calculated one from the Materials Project"}, "values": {"static_permittivity": 102, "electronic_permittivity": 19.5, "ionic_permittivity": 82.6, "refractive_index": 4.42, "principal_refractive_indices": [4.378, 4.378, 4.5], "birefringence": 0.121, "reflectance_below_the_gap": 0.398, "electronic_polarisability_Å3_per_formula_unit": 14.1, "static_permittivity_tensor": [[81.8, 0, 0], [0, 81.8, 0], [0, 0, 143]], "electronic_permittivity_tensor": [[19.2, 0, 0], [0, 19.2, 0], [0, 0, 20.2]], "born_charges_e": [{"site": "Ru1", "mean": -5.48, "tensor": [[-5.58, -0.89, 0], [-0.89, -5.58, 0], [0, 0, -5.27]]}, {"site": "Ru2", "mean": -6.62, "tensor": [[-6.09, 0.28, 0], [-0.28, -6.09, 0], [0, 0, -7.69]]}, {"site": "Ru3", "mean": -6.16, "tensor": [[-5.76, -0.6, 0], [-0.15, -6.12, 0], [0, 0, -6.61]]}, {"site": "Si1", "mean": 3.9, "tensor": [[3.87, 0.2, 0.37], [0.2, 3.87, -0.37], [0.3, -0.3, 3.96]]}, {"site": "Si2", "mean": 4.16, "tensor": [[4.03, -0.42, 0.37], [-0.08, 3.87, 0.36], [0.16, 0.51, 4.56]]}], "infrared_active_frequencies_cm-1": [65, 84, 89, 148, 153, 170, 188, 215, 221, 229, 241, 259, 267, 270, 297, 304, 315, 340, 444, 454, 466, 474, 505], "permittivity_that_each_adds": [0.33, 38.2, 32.3, 0.01, 1.02, 0.13, 0.42, 1.3, 0.07, 1.31, 0.13, 0.05, 0.21, 0.03, 0.01, 1.87, 1.6, 0.03, 0.08, 1.91, 1.42, 0.19, 0.01], "other_optical_frequencies_cm-1": [134, 149, 187, 197, 209, 218, 230, 244, 275, 286, 304, 328, 340, 363, 455, 504, 510, 528], "highest_polar_longitudinal_frequency_cm-1": 527}, "ground_state": {"method": "r²SCAN", "program": "dft", "energy_above_hull_meV_per_atom": 27, "magnetic_order": "none"}, "notes_on_the_results": {"notes": ["The least direct gap is only 0.52 eV in r²SCAN, whose gaps are usually too narrow, so the electronic permittivity and the figures that grow with it may be too large. In our tests r²SCAN's ε∞ was 7% above measurement in GaAs, but 29% in Cu₂O, whose band edge has d states.", "Of the 82.6 that the ions add to the mean permittivity, 38.2 comes from the vibration at 84 cm⁻¹ (kinetic energy 86% Si and 14% Ru) and 32.3 from that at 89 cm⁻¹ (78% Si and 22% Ru). The lowest vibration that adds 0.1 or more is at 65 cm⁻¹ (93% Si), and adds 0.33. The polar vibrations' mean frequency, weighted by what each adds and taken over inverse squares, is 92 cm⁻¹.", "The lowest optical vibration's kinetic energy is 93% Si, and the highest one's 96% Si.", "The remaining notes are on the crystal's structure and ground state.", "The crystal lies 27 meV per atom above another structure of this formula, one from the Materials Project in space group Pbcn."]}, "run_times": {"this_property": ["r²SCAN DFPT Γ-point phonons, permittivity and Born charges with their ground state (20 atoms, 150 k-points, further k-points of its own for the field's response): 11 min on 4 vCPUs (Intel Xeon 6975P-C).", "r²SCAN DFPT Γ-point phonons with their ground state (20 atoms, 576 k-points): 4.0 min on 16 vCPUs (AMD EPYC).", "Together these used 1.8 vCPU-hours."]}}